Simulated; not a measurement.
{"formula": "Mg5Sn2Ge2", "space_group": "Cmce", "property": "orbital make-up of the electronic states", "method": {"name": "r²SCAN, with Löwdin's projections of the states", "program": "our DFT code", "known_error": "In our tests on 61 crystals, our DFT code and VASP agreed within 0.05 eV on a centre and 1 point on a share nine times in ten, but another choice of orbitals often changes a share by 10 to 60% of itself, and typically moves a centre by 0.1 eV, or by 0.3 for an early metal's d and 0.7 for a metal's p."}, "notes": ["Our DFT code projects the states on free atoms' orbitals, made orthogonal by Löwdin's method, and our own script averages over energy, so counts and shares are approximate.", "A shell's centre is the mean energy of the middle 80% of its filled states, over all its element's atoms, and its marks are the means around their 10% and 90% points. Its count includes its share of the bonds, so a formally empty shell has one too.", "Energies are from the Fermi level, and states are counted down to −17 eV. A shell may have gaps between its marks, so its centre is a mean and needn't be a level. Weight in a distant band can pull a mark far out, and the centre too.", "Densities of states are of both spins, and are converged to about 5%, except beside narrow peaks and in dips. Those at the Fermi level are averaged over about 0.1 eV, so beside a steep edge they take in its tail.", "The rest of the states lies in shells that aren't named, such as most elements' outer s, or in no orbital, as between the atoms. Most metals' empty p shells aren't projected on, so their neighbours' counts and shares take in part of that weight.", "These states are calculated without spin–orbit coupling, which would split Sn 5p.", "The remaining notes are on the crystal's structure and ground state.", "r²SCAN puts grey tin, the reference for Sn, about 0.1 eV per atom too far below white tin, the metal (against the real difference in Mehl et al., arXiv:2010.07168). So a metal's formation energy can be about 0.1 eV too high for each Sn atom, as our fit to measured intermetallics also finds, with a wide scatter. That changes its energy above the hull only where elemental Sn is a competing phase."], "structure": {"cell": {"a": 16.259, "b": 6.929, "c": 6.931}, "sites": [["Mg", "4a", 0, 0, 0], ["Mg", "16g", 0.1219, 0.1763, 0.3242], ["Sn", "8d", 0.2322, 0, 0], ["Ge", "8f", 0, 0.1283, 0.6283]], "relaxed_in": "r²SCAN", "starting_structure": "a calculated one from the Alexandria database"}, "values": {"filled_shells": {"Sn 5s": {"electrons_per_atom": 1.8, "centre_eV": -7.29, "lower_mark_eV": -9.2, "upper_mark_eV": -2.9}, "Sn 5p": {"electrons_per_atom": 3.5, "centre_eV": -2.6, "lower_mark_eV": -5.8, "upper_mark_eV": -0.7}, "Ge 4s": {"electrons_per_atom": 1.7, "centre_eV": -8.95, "lower_mark_eV": -11.2, "upper_mark_eV": -3.9}, "Ge 4p": {"electrons_per_atom": 4.0, "centre_eV": -3.14, "lower_mark_eV": -6.3, "upper_mark_eV": -1.0}}, "states_at_the_fermi_level_per_eV_per_atom": 0.17, "mean_states_per_eV_per_atom_in_ranges_from_the_fermi_level": {"−1.5 to 0 eV": 0.32, "−0.3 to 0 eV": 0.13, "0 to 0.3 eV": 0.2, "0 to 1.5 eV": 0.36}, "shares_at_the_fermi_level_percent": {"Sn 5p": 54, "Ge 4p": 22, "Sn 5s": 7, "Ge 4s": 1, "the rest": 16}, "states_at_the_fermi_level_per_eV_per_atom_of_its_element": {"Sn 5s": 0.051, "Sn 5p": 0.4, "Ge 4s": 0.007, "Ge 4p": 0.16}}, "ground_state": {"method": "r²SCAN", "program": "our DFT code", "energy_above_hull_meV_per_atom": 111, "magnetic_order": "none"}, "notes_on_the_results": {"notes": ["Within 1.5 eV of the Fermi level the density of states, per eV and atom and averaged over about 0.1 eV, is highest (0.49) at +0.85 eV. Within 1.5 eV of the Fermi level it is lowest (0.12) at −0.15 eV."]}, "run_times": {"this_property": ["Our DFT code, r²SCAN single point with density of states (18 atoms, 180 k-points, 1,210-point k-mesh for the density of states): 88 s on 16 vCPUs (Intel Xeon)."]}}